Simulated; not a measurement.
{"formula": "C12H16S2", "space_group": "Pc", "property": "orbital make-up of the electronic states", "method": {"name": "r²SCAN+rVV10, with Löwdin's projections of the states", "program": "our DFT code", "known_error": "In our tests on 61 crystals, our DFT code and VASP agreed within 0.05 eV on a centre and 1 point on a share nine times in ten, but another choice of orbitals often changes a share by 10 to 60% of itself, and typically moves a centre by 0.1 eV, or by 0.3 for an early metal's d and 0.7 for a metal's p."}, "notes": ["Our DFT code projects the states on free atoms' orbitals, made orthogonal by Löwdin's method, and our own script averages over energy, so counts and shares are approximate.", "A shell's centre is the mean energy of the middle 80% of its filled states, over all its element's atoms, and its marks are the means around their 10% and 90% points. Its count includes its share of the bonds, so a formally empty shell has one too.", "Energies are from the valence-band top, and states are counted down to −12 eV, or −17 for C 2p and S 3p. A shell may have gaps between its marks, so its centre is a mean and needn't be a level. Weight in a distant band can pull a mark far out, and the centre too.", "The shares of the highest filled and the lowest empty state are means over any states that are degenerate with them. Those within 0.3 eV can differ, since a flatter band nearby can outweigh that state.", "The rest of the states lies in shells that aren't named, such as most elements' outer s, or in no orbital, as between the atoms.", "The remaining notes are on the crystal's structure and ground state.", "In a crystal of molecules, the gap in r²SCAN+rVV10 was typically 35 to 45% narrower than by G₀W₀ in our tests."], "values": {"filled_shells": {"C 2p": {"electrons_per_atom": 3.2, "centre_eV": -5.35, "lower_mark_eV": null, "upper_mark_eV": -1.7}, "H 1s": {"electrons_per_atom": 0.7, "centre_eV": -5.48, "lower_mark_eV": -10.3, "upper_mark_eV": -2.7}, "S 3p": {"electrons_per_atom": 4.1, "centre_eV": -3.65, "lower_mark_eV": -8.9, "upper_mark_eV": -0.2}}, "shares_within_0.3_eV_of_the_valence_band_top_percent": {"S 3p": 52, "C 2p": 43, "H 1s": 4, "the rest": 1}, "shares_within_0.3_eV_of_the_conduction_band_bottom_percent": {"C 2p": 50, "S 3p": 19, "H 1s": 8, "the rest": 23}, "shares_of_the_highest_filled_state_percent": {"S 3p": 52, "C 2p": 44, "H 1s": 3, "the rest": 1}, "shares_of_the_lowest_empty_state_percent": {"C 2p": 49, "S 3p": 19, "H 1s": 9, "the rest": 23}}, "structure": {"cell": {"a": 4.368, "b": 13.383, "c": 9.563, "beta": 95.13}, "sites": [["C", "2a", 0, 0.0123, 0], ["C", "2a", 0.0335, 0.152, 0.1827], ["C", "2a", 0.078, 0.2976, 0.356], ["C", "2a", 0.2073, 0.0735, 0.1063], ["C", "2a", 0.2472, 0.2168, 0.2787], ["C", "2a", 0.3527, 0.2884, 0.7721], ["C", "2a", 0.3968, 0.4301, 0.941], ["C", "2a", 0.5724, 0.35, 0.8693], ["C", "2a", 0.7182, 0.1249, 0.7977], ["C", "2a", 0.7949, 0.4269, 0.176], ["C", "2a", 0.8475, 0.0722, 0.888], ["C", "2a", 0.9202, 0.3693, 0.261], ["H", "2a", 0.1384, 0.0452, 0.4538], ["H", "2a", 0.2437, 0.3384, 0.4279], ["H", "2a", 0.1845, 0.2484, 0.8287], ["H", "2a", 0.2298, 0.3352, 0.6918], ["H", "2a", 0.2203, 0.3986, 1.002], ["H", "2a", 0.2869, 0.4826, 0.8645], ["H", "2a", 0.3224, 0.0215, 0.1822], ["H", "2a", 0.3776, 0.1703, 0.3573], ["H", "2a", 0.386, 0.1095, 0.0507], ["H", "2a", 0.4155, 0.2533, 0.2175], ["H", "2a", 0.6913, 0.3012, 0.9483], ["H", "2a", 0.7464, 0.3847, 0.8101], ["H", "2a", 0.8277, 0.0277, 0.5553], ["H", "2a", 0.8633, 0.1155, 0.2431], ["H", "2a", 0.9037, 0.1999, 0.1056], ["H", "2a", 0.9153, 0.2629, 0.4225], ["S", "2a", 0.5478, 0.1965, 0.6702], ["S", "2a", 0.6419, 0.4903, 0.5588]], "relaxed_in": "r²SCAN+rVV10", "starting_structure": "a measured one from the Crystallography Open Database"}, "ground_state": {"method": "r²SCAN+rVV10", "program": "our DFT code", "energy_above_hull_meV_per_atom": 213, "magnetic_order": "none"}, "notes_on_the_results": {"notes": ["Part of C 2p lies far down, among the s bands, which pull its lower mark down to −11.4 eV, so that isn't given as a value.", "The remaining notes are on the crystal's structure and ground state.", "Its volume ends 6% smaller than in the measured structure from which it began. The calculation leaves out thermal and zero-point expansion."]}, "run_times": {"this_property": ["Our DFT code, r²SCAN+rVV10 single point with density of states (60 atoms, 54 k-points, 390-point k-mesh for the density of states): 3.6 min on 16 vCPUs (AMD EPYC)."]}}